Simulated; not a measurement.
{"formula": "CeZn3", "space_group": "Pnma", "property": "magnetic ground state among collinear orders", "method": {"name": "r²SCAN", "program": "dft", "known_error": "On compounds of Ce, Yb and the actinides in our tests, it told rightly whether a magnet has a net moment or is an antiferromagnet in 29 of 41, and gave moments to 30 of 43 that have no magnetic order."}, "notes": ["The moments are spins alone, and a site's is that within a sphere whose radius is about 0.4 of its atom's shortest bond.", "r²SCAN leaves the 4f electron of trivalent Ce at the Fermi level, which can make an insulator a metal. A partly filled 4f shell has several states in r²SCAN, and a calculation can end in one that is up to 0.1 eV per atom above the lowest.", "r²SCAN can give a metal moments that are too large, or that the real one lacks, and can choose the wrong order.", "The moment on Ce is the spin alone, without the orbital moment, which opposes the spin and is usually larger."], "caution": "Some of these results are doubtful; see the notes after them.", "values": {"magnetic_order": "antiferromagnetic", "kind_of_order_is_decided_in_this_method": true, "net_moment_μB_per_formula_unit": 0.0, "site_moments_μB": {"Ce": [0.94, -0.94]}, "list_of_orders": [{"order": "the ground state's order (spins opposed in none of the Ce–Ce pairs at 3.86 Å, all at 4.57 Å and half at 5.00 Å)", "energy_meV_per_magnetic_atom": -8.5}, {"order": "spins opposed in half of the Ce–Ce pairs at 3.86 Å, all at 4.57 Å and half at 5.00 Å", "energy_meV_per_magnetic_atom": -6.5}, {"order": "spins opposed in half of the Ce–Ce pairs at 3.86 Å, none at 4.57 Å and half at 5.00 Å", "energy_meV_per_magnetic_atom": -5.6}, {"order": "spins opposed in all of the Ce–Ce pairs at 3.86 Å, none at 4.57 Å and all at 5.00 Å", "energy_meV_per_magnetic_atom": -5.4}, {"order": "parallel spins", "energy_meV_per_magnetic_atom": 0}]}, "structure": {"cell": {"a": 6.559, "b": 4.57, "c": 10.289}, "sites": [["Ce", "4c", 0.2417, 0.25, 0.1516], ["Zn", "4c", 0.0704, 0.25, 0.8627], ["Zn", "4c", 0.2592, 0.25, 0.4531], ["Zn", "4c", 0.4498, 0.25, 0.8773]], "relaxed_in": "r²SCAN", "starting_structure": "a calculated one from the Materials Project"}, "ground_state": {"method": "r²SCAN", "program": "dft", "energy_above_hull_meV_per_atom": 6}, "notes_on_the_results": {"notes": ["By their coarse meshes of k-points, the list's energies can be several meV off.", "Spins are parallel out to 3.85 Å, and opposed in all of the Ce–Ce pairs at 4.57 Å and in half at 5.00 Å. The spins form (010) layers 2.3 Å apart, two up and two down.", "This is the lowest state found from 11 collinear starts. The list's distances and energies, per Ce, are from rougher runs with fewer k-points, on the structure relaxed from parallel spins. With the two compared states relaxed and with the full k-points, this state lies 9.4 meV per Ce below parallel spins. The list leaves out further states, from −5.4 up."]}}